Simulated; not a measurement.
{"formula": "LiAg2PSe4", "space_group": "I-4", "property": "band gap", "method": {"name": "HSE06, without phonons or spin–orbit coupling, but for the values that name the coupling", "program": "dft", "known_error": "In our tests on 80 compounds of Cu or Ag, HSE06 missed the measured gap by 0.35 eV on average, and was usually too narrow."}, "notes": ["HSE06's band edges were sought on its k-mesh, at points where the ground state's bands lie at or near their edges, and where its own levels pointed to a narrower gap. So a place that symmetry doesn't fix is usually taken from those bands, and is only rough.", "Coordinates of k are in the reciprocal axes of the conventional cell."], "structure": {"cell": {"a": 5.917, "c": 11.06}, "sites": [["Li", "2a", 0, 0, 0], ["Ag", "2b", 0, 0, 0.5], ["Ag", "2c", 0, 0.5, 0.25], ["P", "2d", 0, 0.5, 0.75], ["Se", "8g", 0.2083, 0.276, 0.8674]], "relaxed_in": "r²SCAN", "starting_structure": "a calculated one from the Alexandria database"}, "values": {"band_gap_eV": 1.92, "gap_type": "indirect", "valence_top_at": "near k = (0.55, 0.03, 0)", "conduction_bottom_at": "Γ", "least_direct_gap_eV": 2.13, "least_direct_gap_at": "Γ", "band_gap_with_spin_orbit_eV": 1.91}, "ground_state": {"method": "r²SCAN", "program": "dft", "energy_above_hull_meV_per_atom": 24, "band_gap_eV": 1.29, "magnetic_order": "none"}, "notes_on_the_results": {"notes": ["The gap with spin–orbit coupling is HSE06's, less the 0.01 eV that the coupling takes from the gap in r²SCAN on this structure."]}, "run_times": {"this_property": ["HSE06 single point with band energies (8 atoms, 75 k-points, bands at 7 k-points): 30 s on 16 vCPUs (Intel Xeon).", "r²SCAN+SOC single point with band energies (8 atoms, 4×4×4 k-mesh, with a search for the band edges over many further k-points): 24 s on 16 vCPUs (Intel Xeon).", "Together these used 14 vCPU-minutes.", "Of these, the runs added for a study of the band edges with spin–orbit coupling (methods run: r²SCAN+SOC) used 6.4 vCPU-minutes.", "A calculation may also rest on runs that weren't added for it."]}}